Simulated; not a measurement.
{"formula": "Ca2N", "space_group": "R-3m", "property": "the elastic constants, and the bulk, shear and Young's moduli, in HSE06+D3", "method": {"name": "small strains in HSE06, starting from the crystal as relaxed in HSE06+D3", "program": "dft", "run_in": "HSE06+D3", "as_run": ["The DFT code strained the relaxed crystal in HSE06+D3. Its stresses are corrected for a coarse k-mesh by runs of r²SCAN+rVV10. r²SCAN+rVV10 has next to no gap there, so a second coarse mesh checks that correction."], "by_quantity": ["bulk modulus: HSE06+D3, Hill's mean"], "in_general": "The crystal is relaxed in HSE06, with D3 dispersion if its ground state is in HSE06+D3 or has layers, chains or molecules, and strained slightly along each independent direction, in its magnetic order. Each cell's atoms are relaxed on a coarse k-mesh, and r²SCAN's change of stress on a fine one corrects for that, except in magnetic, correlated or nearly gapless insulators. The moduli are Hill's means at 0 K. The DFT code relaxes the crystal and each strained cell's atoms, and gives the stresses. Our own scripts combine them and fit the constants.", "caveats": ["Those differ slightly, which adds to the error of any difference between the runs, and can by itself fail a check."]}, "notes": ["The DFT code strained the relaxed crystal in HSE06+D3. Its stresses are corrected for a coarse k-mesh by runs of r²SCAN+rVV10. r²SCAN+rVV10 has next to no gap there, so a second coarse mesh checks that correction."], "caution": "Some of these results are doubtful; see the notes after them.", "structure": {"cell": {"a": 3.542, "c": 18.692}, "sites": [["Ca", "6c", 0, 0, 0.267], ["N", "3a", 0, 0, 0]], "relaxed_in": "HSE06+D3", "starting_structure": "a measured one from the Crystallography Open Database"}, "values": {"bulk_modulus_in_HSE06+D3_in_GPa": 41, "shear_modulus_in_HSE06+D3_in_GPa": 18, "Young's_modulus_in_HSE06+D3_in_GPa": 48}, "notes_on_the_results": {"notes": ["Elastic constants in GPa (atoms relaxed under strains of about 2%, x along a and y in the plane of a and b): C₁₁ = 115, C₁₂ = 30.7, C₁₃ = 6.8, C₃₃ = 67.8, C₄₄ = 4.5, C₁₄ = −1.8.", "A polycrystal, by Hill's mean: bulk modulus 40.7 GPa, shear modulus 18.4 GPa, Young's modulus 47.9 GPa, Poisson's ratio 0.30. The crystal is so anisotropic that the mean is only a rough guide, since Reuss's and Voigt's bounds put the shear modulus between 9.5 and 27.2 GPa.", "With 500 k-points on the coarse mesh in place of 432, the bulk and shear moduli are 40.7 and 18.4 GPa, and single strains' stiffnesses move by up to 1%.", "Held at HSE06+D3's lattice and not its own, and with its atoms relaxed, r²SCAN+rVV10 gives a bulk modulus of 45.0 GPa and a shear modulus of 18.4 GPa."], "on_the_method": {"caveats": ["With 500 k-points on the coarse mesh in place of 432, the bulk and shear moduli are 40.7 and 18.4 GPa, and single strains' stiffnesses move by up to 1%."]}}, "run_times": {"this_calculation": ["r²SCAN+rVV10 relaxation in a fixed cell for the elastic constants, 5 runs (3 atoms, 21×21×21 k-mesh): from 29 s (3 steps) to 1.8 min (5 steps) on 16 vCPUs, summing to 5.8 min.", "HSE06+D3 relaxation in a fixed cell for the elastic constants, 4 runs (3 atoms, 432 k-points, 3 steps): 67 s to 2.9 min each on 16 vCPUs (AMD EPYC), summing to 8.6 min.", "r²SCAN+rVV10 single point for the elastic constants, 8 runs (3 atoms): from 5 s (432 k-points) to 6 s (500 k-points) on 4 vCPUs (AMD EPYC), summing to 42 s.", "r²SCAN+rVV10 single point for the elastic constants, 4 runs (3 atoms, 21×21×21 k-mesh): 10 to 21 s each on 16 vCPUs (AMD EPYC), summing to 55 s.", "HSE06+D3 single point for the elastic constants, 4 runs (3 atoms, 500 k-points): 30 to 35 s each on 16 vCPUs (AMD EPYC), summing to 2.2 min.", "Together these used 4.7 vCPU-hours."]}}